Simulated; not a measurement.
{"formula": "Y5Co2Zn", "space_group": "I4/mcm", "property": "orbital make-up of the electronic states", "method": {"name": "r²SCAN, with Löwdin's projections of the states", "program": "our DFT code", "known_error": "In our tests on 61 crystals, our DFT code and VASP agreed within 0.05 eV on a centre and 1 point on a share nine times in ten, but another choice of orbitals often changes a share by 10 to 60% of itself, and typically moves a centre by 0.1 eV, or by 0.3 for an early metal's d and 0.7 for a metal's p."}, "notes": ["Our DFT code projects the states on free atoms' orbitals, made orthogonal by Löwdin's method, and our own script averages over energy, so counts and shares are approximate.", "A shell's centre is the mean energy of the middle 80% of its filled states, over all its element's atoms, and its marks are the means around their 10% and 90% points. Its count includes its share of the bonds, so a formally empty shell has one too.", "In our tests against measurement (in arXiv:1505.05245 and arXiv:2007.11150), r²SCAN put the d states of Zn and Cd 1.6 to 3.2 eV too high.", "Energies are from the Fermi level, and states are counted down to −12 eV, or −17 for Y 4d and Zn 3d. A shell may have gaps between its marks, so its centre is a mean and needn't be a level. Weight in a distant band can pull a mark far out, and the centre too.", "Densities of states are of both spins, and are converged to about 5%, except beside narrow peaks and in dips. Those at the Fermi level are averaged over about 0.1 eV, so beside a steep edge they take in its tail.", "The rest of the states lies in shells that aren't named, such as most elements' outer s, or in no orbital, as between the atoms. Most metals' empty p shells aren't projected on, so their neighbours' counts and shares take in part of that weight.", "The d shell of Y is wide enough to take in part of the neighbours' states, so its weight in the filled states and at the Fermi level can be too high.", "The remaining notes are on the crystal's structure and ground state.", "r²SCAN puts the magnetic metals Cr, Fe and Co too low in energy beside many of their compounds, so one that has been made can seem unstable, most of all where that element is among its competing phases.", "r²SCAN can give a metal moments that are too large, or that the real one lacks, and can choose the wrong order."], "caution": "The crystal's structure or ground state is in some doubt; see the notes after the results.", "values": {"filled_shells": {"Y 4d": {"electrons_per_atom": 2.2, "centre_eV": -1.54, "lower_mark_eV": -3.5, "upper_mark_eV": -0.3}, "Co 3d": {"electrons_per_atom": 7.9, "centre_eV": -1.99, "lower_mark_eV": -3.2, "upper_mark_eV": -0.8}, "Zn 3d": {"electrons_per_atom": 9.9, "centre_eV": -7.04, "lower_mark_eV": -7.1, "upper_mark_eV": -7.0}}, "states_at_the_fermi_level_per_eV_per_atom": 0.77, "mean_states_per_eV_per_atom_in_ranges_from_the_fermi_level": {"−1.5 to 0 eV": 1.01, "−0.3 to 0 eV": 0.75, "0 to 0.3 eV": 1.08, "0 to 1.5 eV": 1.28}, "shares_at_the_fermi_level_percent": {"Y 4d": 68, "Co 3d": 13, "the rest": 19}, "states_at_the_fermi_level_per_eV_per_atom_of_its_element": {"Y 4d": 0.83, "Co 3d": 0.4, "Zn 3d": 0.012}}, "structure": {"cell": {"a": 7.521, "c": 13.599}, "sites": [["Y", "4c", 0, 0, 0], ["Y", "16l", 0.1696, 0.6696, 0.1397], ["Co", "8h", 0.3937, 0.8937, 0], ["Zn", "4a", 0, 0, 0.25]], "relaxed_in": "r²SCAN", "starting_structure": "a calculated one from the Alexandria database"}, "ground_state": {"method": "r²SCAN", "program": "our DFT code", "energy_above_hull_meV_per_atom": 50, "magnetic_order": "antiferromagnetic"}, "notes_on_the_results": {"notes": ["Within 1.5 eV of the Fermi level the density of states, per eV and atom and averaged over about 0.1 eV, is highest (1.49) at +0.45 eV. Within 1.5 eV of the Fermi level it is lowest (0.65) at −0.10 eV.", "The remaining notes are on the crystal's structure and ground state.", "Against the structure on which the magnetic orders were first compared, the lowest one's relaxation strains the crystal by up to 4.6% and shifts atoms by up to 0.15 Å."]}, "run_times": {"this_property": ["Our DFT code, r²SCAN single point with density of states (16 atoms, 6×6×6 k-mesh, 10×10×10 k-mesh for the density of states, spin-polarised): 2.4 min on 16 vCPUs (AMD EPYC)."]}}